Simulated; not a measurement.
{"formula": "Ba(O2)2", "space_group": "C2", "property": "orbital make-up of the electronic states", "method": {"name": "r²SCAN, with Löwdin's projections of the states", "program": "our DFT code", "known_error": "In our tests on 61 crystals, our DFT code and VASP agreed within 0.05 eV on a centre and 1 point on a share nine times in ten, but another choice of orbitals often changes a share by 10 to 60% of itself, and typically moves a centre by 0.1 eV, or by 0.3 for an early metal's d and 0.7 for a metal's p."}, "notes": ["Our DFT code projects the states on free atoms' orbitals, made orthogonal by Löwdin's method, and our own script averages over energy, so counts and shares are approximate.", "A shell's centre is the mean energy of the middle 80% of its filled states, over all its element's atoms, and its marks are the means around their 10% and 90% points. Its count includes its share of the bonds, so a formally empty shell has one too.", "What a shell has below the lowest energy that is counted, as in the 2s bands of N, O and F, is left out, so its count can be short.", "Energies are from the valence-band top, and states are counted down to −12 eV, or −17 for Ba 5p. A shell may have gaps between its marks, so its centre is a mean and needn't be a level. Weight in a distant band can pull a mark far out, and the centre too.", "The shares of the highest filled and the lowest empty state are means over any states that are degenerate with them. Those within 0.3 eV can differ, since a flatter band nearby can outweigh that state.", "The rest of the states lies in shells that aren't named, such as most elements' outer s, or in no orbital, as between the atoms. Most metals' empty p shells aren't projected on, so their neighbours' counts and shares take in part of that weight.", "The empty d shell of Ba is projected on for the shares, and not for the counts.", "The d shell of Ba is wide enough to take in part of the neighbours' states, so its weight in the filled states can be too high.", "These states are calculated without spin–orbit coupling, which would split Ba 5p.", "The remaining notes are on the crystal's structure and ground state.", "Where the moments lie on non-metals, the gap in r²SCAN can be far narrower than a hybrid functional's.", "r²SCAN can choose the wrong magnetic order, or give one to a crystal that really has none."], "values": {"filled_shells": {"Ba 5p": {"electrons_per_atom": 6.0, "centre_eV": -11.93, "lower_mark_eV": -12.2, "upper_mark_eV": -10.5}, "O 2p": {"electrons_per_atom": 4.2, "centre_eV": -4.44, "lower_mark_eV": -7.1, "upper_mark_eV": -0.5}}, "shares_within_0.3_eV_of_the_valence_band_top_percent": {"O 2p": 94, "Ba 5d": 4, "the rest": 2}, "shares_within_0.3_eV_of_the_conduction_band_bottom_percent": {"O 2p": 94, "Ba 5d": 4, "the rest": 2}, "shares_of_the_highest_filled_state_percent": {"O 2p": 97, "Ba 5d": 1, "the rest": 2}, "shares_of_the_lowest_empty_state_percent": {"O 2p": 93, "Ba 5d": 4, "the rest": 2}}, "structure": {"cell": {"a": 8.294, "b": 4.441, "c": 4.421, "beta": 108.78}, "sites": [["Ba", "2a", 0, 0, 0], ["O", "4c", 0.1447, 0.4906, 0.7877], ["O", "4c", 0.1879, 0.2605, 0.6395]], "relaxed_in": "r²SCAN", "starting_structure": "a calculated one from the Alexandria database"}, "ground_state": {"method": "r²SCAN", "program": "our DFT code", "energy_above_hull_meV_per_atom": 86, "magnetic_order": "antiferromagnetic"}, "notes_on_the_results": {"notes": ["The highest energy at which Ba 5p holds most of the states is −11.65 eV, and the next band begins 4.10 eV above that."]}, "run_times": {"this_property": ["Our DFT code, r²SCAN single point with density of states, 2 runs (10 atoms, 8×8×8 k-mesh, 14×14×14 k-mesh for the density of states, spin-polarised): 70 to 74 s each on 16 vCPUs (AMD EPYC).", "Of these, the runs added for the analysis of the shells (methods run: r²SCAN) used 20 vCPU-minutes.", "Of these, the runs added for the analysis of the band edges (methods run: r²SCAN) used 19 vCPU-minutes.", "A calculation may also rest on runs that weren't added for it."]}}